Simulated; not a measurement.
{"formula": "Gd2AlGe2", "space_group": "C2/c", "property": "electric field gradients and quadrupole couplings", "method": {"name": "r²SCAN", "program": "dft", "known_error": "In our tests on 74 crystals, none a known magnet or with a U, 83 quadrupole couplings lay typically 10% from the measured ones, but small ones can be far off, and in four salts with nearly degenerate d orbitals Fe's Mössbauer splittings were mostly 1.6 to 3 times too large."}, "notes": ["The gradients are for atoms at rest. Vzz is the tensor's principal value of largest size. A coupling is the size of eQVzz/h, for the isotope's tabulated quadrupole moment Q (Stone, IAEA, INDC(NDS)-0833, 2021).", "Spin–orbit coupling is left out, which can move the gradients at and beside Gd. In our tests it moved some heavy elements' by next to nothing, and Bi's in Bi₂Se₃ by over half.", "The gradient at Gd is less sure than the known error says: in our tests on three metals, Gd's was 0.4 to 1.6 times the measured one.", "The gradients are those of the magnetic state, whose order, uneven filling of the orbitals or slight distortion can give a site a gradient or an asymmetry that the structure's symmetry forbids. Where it makes a site's atoms differ, the largest is given. An NQR line leaves out the hyperfine field of that order, which would split it.", "The remaining notes are on the crystal's structure and ground state.", "r²SCAN can choose the wrong magnetic order in a metal."], "caution": "Some of these results are doubtful; see the notes after them.", "values": {"sites": {"Gd": {"Vzz_1e21_V_per_m2": -2.77, "asymmetry": 0.7, "isotope": "155Gd", "quadrupole_coupling_size_MHz": 85.2, "highest_NQR_line_MHz": 45.9}, "Al": {"Vzz_1e21_V_per_m2": -1.18, "asymmetry": 0.94, "Vzz_axis": "along b", "isotope": "27Al", "quadrupole_coupling_size_MHz": 4.2, "highest_NQR_line_MHz": 1.12}, "Ge": {"Vzz_1e21_V_per_m2": 13.0, "asymmetry": 0.76, "isotope": "73Ge", "quadrupole_coupling_size_MHz": 61.5, "highest_NQR_line_MHz": 9.76}}}, "structure": {"cell": {"a": 10.205, "b": 5.667, "c": 7.755, "beta": 104.97}, "sites": [["Gd", "8f", 0.1456, 0.1289, 0.1476], ["Al", "4e", 0, 0.659, 0.25], ["Ge", "8f", 0.1366, 0.3716, 0.4981]], "relaxed_in": "r²SCAN", "starting_structure": "a measured one from the Crystallography Open Database"}, "ground_state": {"method": "r²SCAN", "program": "dft", "energy_above_hull_meV_per_atom": 0, "magnetic_order": "ferromagnetic"}, "notes_on_the_results": {"notes": ["By Löwdin's projections, Al's p orbital along the axis of Vzz holds 0.80 electrons, and the two across it 0.66 each on average. These counts move charge from anions to cations, so they compare only between sites with like neighbours, and to about 0.03 electron. In our tests an imbalance of under 0.2 electron followed the gradient poorly.", "At Gd and Ge, a coarser mesh of k-points may change the gradient by up to a quarter, or by 0.04 × 10²¹ V/m² where it is small.", "Where the asymmetry is near 1, Vzz's sign and axis say little."]}, "run_times": {"this_property": ["r²SCAN single point with electric field gradients, 2 runs (10 atoms, spin-polarised): 1.9 min (968 k-points) and 3.6 min (1,920 k-points) on 16 vCPUs (AMD EPYC).", "r²SCAN single point (10 atoms, 480 k-points, spin-polarised): 81 s on 16 vCPUs (AMD EPYC).", "Together these used 1.8 vCPU-hours."]}}